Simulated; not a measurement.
{"formula": "Cu(C10H8O2N2)2Cl2·8H2O", "space_group": "P-1", "property": "a calculation that gave no result", "of": {"calculation": "magnetocrystalline anisotropy", "settings": {"functional": "r2SCAN", "self-consistent": false}}, "method": {"name": "magnetocrystalline anisotropy, for the crystal as relaxed in r²SCAN+rVV10", "program": "dft"}, "notes": ["The remaining notes are on the crystal's structure and ground state.", "r²SCAN binds monovalent Cu in oxides too weakly against divalent Cu and the metal, by about 0.1 eV for each Cu atom in our test against measurement. So it makes Cu₂O unstable against CuO and Cu, though the real one is stable.", "Without a U, the gap in r²SCAN+rVV10 of a compound with moments on an open d shell can be several times too narrow.", "r²SCAN+rVV10 can choose the wrong magnetic order, or give one to a crystal that really has none."], "caution": "The crystal's structure or ground state is in some doubt; see the notes after the results.", "structure": {"cell": {"a": 6.408, "b": 10.19, "c": 10.279, "alpha": 85.59, "beta": 73.76, "gamma": 89.69}, "sites": [["N", "2i", 0.1908, 0.7015, 0.5915], ["N", "2i", 0.3619, 0.0842, 0.3174], ["H", "2i", 0.1029, 0.6023, 0.7832], ["H", "2i", 0.1103, 0.7873, 0.1578], ["H", "2i", 0.1298, 0.8374, 0.7955], ["H", "2i", 0.1525, 0.7709, 0.9378], ["H", "2i", 0.1624, 0.3838, 0.6975], ["H", "2i", 0.181, 0.912, 0.2132], ["H", "2i", 0.2128, 0.2068, 0.619], ["H", "2i", 0.2278, 0.4045, 0.9475], ["H", "2i", 0.2874, 0.1788, 0.94], ["H", "2i", 0.2754, -0.0036, 0.5132], ["H", "2i", 0.286, 0.7882, 0.3956], ["H", "2i", 0.3481, 0.5758, 0.291], ["H", "2i", 0.3932, 0.0487, 0.8785], ["H", "2i", 0.3783, 0.4018, 0.2126], ["H", "2i", 0.4327, 0.1803, 0.1266], ["H", "2i", 0.4654, 0.363, 0.9274], ["Cu", "1a", 0, 0, 0], ["C", "2i", 0.158, 0.5896, 0.6755], ["C", "2i", 0.192, 0.4682, 0.6239], ["C", "2i", 0.2603, 0.4562, 0.4835], ["C", "2i", 0.2654, 0.2099, 0.5092], ["C", "2i", 0.2599, 0.694, 0.4549], ["C", "2i", 0.2945, 0.3281, 0.4262], ["C", "2i", 0.294, 0.5743, 0.4006], ["C", "2i", 0.2986, 0.0905, 0.4538], ["C", "2i", 0.3554, 0.3168, 0.2854], ["C", "2i", 0.3872, 0.1956, 0.2336], ["O", "2i", 0.0583, 0.8725, 0.1894], ["O", "2i", 0.133, 0.8547, 0.8894], ["O", "2i", 0.1559, 0.8168, 0.639], ["O", "2i", 0.2888, 0.0819, 0.9591], ["O", "2i", 0.3318, 0.3398, 0.9055], ["O", "2i", 0.3989, 0.9692, 0.2667], ["Cl", "2i", 0.2101, 0.6046, 0.0534]], "relaxed_in": "r²SCAN+rVV10", "starting_structure": "a measured one from the Crystallography Open Database"}, "ground_state": {"method": "r²SCAN+rVV10", "program": "dft", "energy_above_hull_meV_per_atom": 261, "magnetic_order": "ferromagnetic", "kind_of_order_is_decided_in_this_method": false}, "notes_on_the_results": {"notes": ["The anisotropy is not settled, since second variation couldn't be solved, and self-consistent runs alone aren't made for an order of so low a symmetry. The finest k-mesh has 16 points, with a smearing of 0.05 eV.", "The remaining notes are on the crystal's structure and ground state.", "Its volume ends 6% smaller than in the measured structure from which it began. The calculation leaves out thermal and zero-point expansion.", "The magnetic order is undecided, since the lowest states are too close to rank with confidence."]}, "run_times": {"this_calculation": ["r²SCAN single point with force-theorem magnetic anisotropy, stopped by an error (71 atoms, 16 k-points, spin-polarised): 64 s on 16 vCPUs (AMD EPYC).", "r²SCAN single point (71 atoms, 16 k-points, spin-polarised): 24 s on 16 vCPUs (AMD EPYC).", "pymatgen, Ewald sums of magnetic dipoles: 1 s on 4 vCPUs (Intel Xeon).", "Together these used 24 vCPU-minutes."]}}